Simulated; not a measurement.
{"formula": "V6CN2", "space_group": "P4_2/mnm", "property": "plasma frequency and Fermi velocity", "method": {"name": "r²SCAN", "program": "The DFT code and BoltzTraP2 26.3.1", "known_error": "In our tests on 28 metals, its plasma frequencies missed the measured ones by 13% in the median and were mostly too high, most of all in the magnets Fe and FeSn, at 1.7 and 2.6 times the measured."}, "notes": ["BoltzTraP2 interpolated the bands from 671 irreducible k-points. The sums over the Fermi surface are at 300 K, without spin–orbit coupling. The plasma frequency is Drude's, unscreened. All electrons are taken to have one mean free path λ, which isn't calculated. Correlations that make electrons heavier are left out.", "These are the figures of the magnetic order that is given, and can change much with that order."], "caution": "The crystal's structure or ground state is in some doubt; see the notes after the results.", "structure": {"cell": {"a": 4.703, "c": 8.714}, "sites": [["V", "4f", 0.2967, 0.2967, 0], ["V", "8j", 0.2946, 0.2946, 0.3314], ["C", "2a", 0, 0, 0], ["N", "4e", 0, 0, 0.3333]], "relaxed_in": "r²SCAN", "starting_structure": "a calculated one from the Alexandria database"}, "values": {"plasma_frequency_eV": 3.77, "rms_fermi_velocity_1e5_m_per_s": 2.51, "resistivity_times_mean_free_path_1e-16_ohm_m2": 9.28, "lowest_plasma_frequency_eV": 3.23, "highest_plasma_frequency_eV": 4.01, "resistivity_times_mean_free_path_along_best_axis_1e-16_ohm_m2": 8.42, "resistivity_times_mean_free_path_along_worst_axis_1e-16_ohm_m2": 11.7, "spin_polarisation_of_current_percent": -7}, "ground_state": {"method": "r²SCAN", "program": "dft", "energy_above_hull_meV_per_atom": 86, "magnetic_order": "ferromagnetic", "kind_of_order_is_decided_in_this_method": false}, "notes_on_the_results": {"notes": ["The plasma frequency is 4.01 eV in the ab plane and 3.23 along c, with a root mean square of 3.77.", "The resistivity times λ is 8.42 × 10⁻¹⁶ Ω m² in the ab plane and 11.7 along c, with a harmonic mean of 9.28.", "The mean plasma frequency is 2.57 eV for the majority spin and 2.76 eV for the minority spin, which add in squares. In these sums the two spins have 0.46 and 0.46 states per eV and atom, with root-mean-square velocities of 2.41 and 2.61 × 10⁵ m/s. With one relaxation time, the current's spin polarisation is 7%, in favour of the minority spin.", "The remaining notes are on the crystal's structure and ground state.", "The magnetic order is undecided, since the lowest states are too close to rank with confidence. DFT often gives a metal weak moments that the real one lacks, so this one's may not be real."]}, "run_times": {"this_property": ["r²SCAN single point with band energies, 8 runs (18 atoms, 486 k-points, spin-polarised): from 31 s (bands at 50 k-points) to 2.0 min (bands at 320 k-points) on 16 vCPUs (Intel Xeon), summing to 8.7 min.", "BoltzTraP2, band interpolation and Boltzmann transport, 4 runs (18 atoms): from 6 s (21 bands, 108 irreducible k-points) to 9 s (20 bands, 50 irreducible k-points) on 4 vCPUs, summing to 30 s.", "Together these used 2.4 vCPU-hours."]}}